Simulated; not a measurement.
{"formula": "TiTaN2", "space_group": "P4/mmm", "property": "electron–phonon coupling and superconductivity", "method": {"name": "An attempt at harmonic phonons and their coupling to the electrons by linear response in r²SCAN, without spin–orbit coupling", "program": "dft", "known_error": "In our tests, several metals that have been made had an imaginary phonon in PBEsol, and of the 48 that didn't, three had one in r²SCAN."}, "structure": {"cell": {"a": 3.061, "c": 4.31}, "sites": [["Ti", "1a", 0, 0, 0], ["Ta", "1d", 0.5, 0.5, 0.5], ["N", "1b", 0, 0, 0.5], ["N", "1c", 0.5, 0.5, 0]], "relaxed_in": "r²SCAN", "starting_structure": "an ordered model of a disordered alloy, made by putting other elements into a structure from the Materials Project or the Crystallography Open Database and relaxing it with the learned potential PET-OMat"}, "values": {"electron_phonon_coupling_lambda": null, "superconducting_temperature_K": null}, "ground_state": {"method": "r²SCAN", "program": "dft", "energy_above_hull_meV_per_atom": 154, "magnetic_order": "none"}, "notes_on_the_results": {"notes": ["No value is given. In r²SCAN it has an imaginary harmonic phonon, of 6.5i meV at q = (0.5, 0.25, 0.25) in the reciprocal axes of the cell that is given. The crystal may distort, or be held by its atoms' own motion, or the functional may be wrong. In that phonon, Ta has 49% of the atoms' mean square displacement, N 39% and Ti 12%. That displacement is 93% in the plane of a and b. Of the mean square motion between Ta and its nearest neighbours (N), 11% is along the bonds and the rest across them. The run stops at the first phonon past about 2.5i meV, so any that it hadn't reached may be more strongly imaginary. Spin–orbit coupling is left out, which may matter with Ta."]}, "run_times": {"this_property": ["r²SCAN single point (4 atoms, 216 k-points): 6 s on 4 vCPUs (AMD EPYC).", "r²SCAN relaxation (4 atoms, 864 k-points, 4 steps): 7 s on 4 vCPUs (AMD EPYC).", "r²SCAN relaxation (4 atoms, 4,950 k-points, 4 steps): 8 s on 16 vCPUs (AMD EPYC).", "r²SCAN DFPT electron–phonon coupling with its ground state, Boltzmann resistivity and Eliashberg equations, stopped early after an imaginary phonon (4 atoms, 864 k-points, 32-point q-mesh): 12 min on 16 vCPUs (AMD EPYC).", "Together these used 3.3 vCPU-hours."]}}